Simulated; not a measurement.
{"formula": "Li2CdGeO4", "space_group": "Pmn2_1", "property": "second-order optical susceptibility", "method": {"name": "r²SCAN perturbation theory to third order, for the electrons at low frequency with the ions held", "program": "The DFT code, with our own scripts for the figures over directions", "known_error": "In our tests on 17 crystals with gaps over 1.5 eV in r²SCAN, a main entry was typically 15% from the one measured with infrared light and at worst 3 times it, in NaNO₂, and small entries were far rougher."}, "notes": ["The response has local fields but no excitons, and keeps r²SCAN's own gap, which is about 3.2 eV on its k-mesh, though a mesh can miss the band edges.", "d is half of χ⁽²⁾, in Voigt's notation with x, y and z along a, b and c. Symmetry, and Kleinman's at low frequency, gives the entries that aren't listed, and all change sign in the inverted crystal.", "A powder's d is Kurtz and Perry's root mean square over orientations, which ignores phase matching. The largest d is a size, without its sign.", "Miller's ratio is the powder's d over the cube of the mean linear susceptibility.", "The remaining notes are on the crystal's structure and ground state.", "The gap in r²SCAN is typically 20 to 30% too narrow, by our tests."], "structure": {"cell": {"a": 6.656, "b": 5.436, "c": 5.13}, "sites": [["Li", "4b", 0.25, 0.1705, 0], ["Cd", "2a", 0, 0.6834, 0.0039], ["Ge", "2a", 0, 0.3143, 0.4935], ["O", "2a", 0, 0.2957, 0.1507], ["O", "2a", 0, 0.6315, 0.5733], ["O", "4b", 0.2124, 0.1649, 0.6222]], "relaxed_in": "r²SCAN", "starting_structure": "a measured one from the Crystallography Open Database"}, "values": {"powder_d_pm_per_V": 0.74, "largest_d_with_pump_and_harmonic_polarised_alike_pm_per_V": 1.71, "light_polarised_for_that_d": "along c", "d_pm_per_V": {"d33": 1.71, "d32": -0.38, "d31": 0.16}, "refractive_indices_for_light_polarised": {"along a": 1.845, "along b": 1.77, "along c": 1.826}, "miller_ratio_pm_per_V": 0.061}, "ground_state": {"method": "r²SCAN", "program": "dft", "energy_above_hull_meV_per_atom": 0, "magnetic_order": "none"}, "run_times": {"this_property": ["r²SCAN DFPT Raman tensors and χ⁽²⁾ with their ground state (16 atoms, 3×3×3 k-mesh, 100-point k-mesh for the density and further k-points of its own for the field's response): 2.6 min on 16 vCPUs (Intel Xeon)."]}}